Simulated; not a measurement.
{"material": "amorphous Al₇₆Hf₁₇Si₇ oxynitride with 8% N", "family": "amorphous high-κ oxides", "design": {"base": "Al", "second": "Si", "second_percent": 7, "third": "Hf", "third_percent": 17, "fourth": null, "fourth_percent": 0, "nitrogen": 8}, "nominal_atomic_percent": {"Al": 29.71, "Hf": 6.65, "N": 4.87, "O": 56.03, "Si": 2.74}, "method": "One cell of this glass, which learned potentials quenched from the melt and DFT then relaxed. One cell's values scatter about the glass's. Springs kept the hot anions from pairing. So fast a quench leaves more disorder than a real glass has, and the composition may really crystallise or unmix. VASP then calculated the cells in r²SCAN+rVV10 at one k-point, without spin. A cell counts as relaxed if no force is over 0.15 eV/Å. A learned potential proposes how the ions follow a strain or a field, and directions in which it slides are pinned. That can leave one cell's modulus a fifth too high. The moduli are Voigt's averages, an upper bound. Neighbours are counted within 1.32 times the cation's usual distance to its three nearest anions, and their means are over the cations. The mean bond length averages each kind of bond's median. The formation energy is from the elements' crystals and molecules, whose runs had their own cutoff and k-meshes, with no correction. The electrons' responses are plain r²SCAN's. The spectrum is of independent electrons on a finer mesh, with the empty bands raised by HSE06's shift. Tauc's line is fitted where α is 30,000 to 200,000 per cm, and no gap is given where it ends well below the cells' lowest transitions. The index is at 633 nm, from ε∞ in a finite field, with that spectrum's dispersion.", "check_against_measurements": {"summary": "Against measurements on dense films and bulk glasses of oxides and oxynitrides, this method's mean error, and its root-mean-square error in a change, were: density 1% low and 5% (45 cases); Young's modulus 18% low and 21% (29 cases); index 1% high and 3% (34 cases); dielectric constant κ 3% low and 37% (76 cases); Tauc gap 13% low and 23% (31 cases, and 1 with no value). Over amorphous materials of all sorts, they were 1% high and 2% for 50 bond lengths, and 1% high and 13% for 53 coordination numbers. No formation energy or thermal conductivity was compared.", "properties": {"density": {"bar": "met", "least_change_taken_as_resolved": "12%"}, "Young's modulus": {"bar": "missed, with an error in a change of 21% (23% among films), against a bar of 11% and 64% for predicting no change", "least_change_taken_as_resolved": "26%"}, "refractive index": {"bar": "missed, with an error in a change of 4.1% among films, against a bar of 3.5% and 19% for predicting no change", "least_change_taken_as_resolved": "7%"}, "dielectric constant κ": {"bar": "missed, with an error in a change of 37% (45% among films), against a bar of 15% and 90% for predicting no change", "least_change_taken_as_resolved": "57%"}, "Tauc gap": {"bar": "missed, with an error in a change of 23%, against a bar of 9% and 39% for predicting no change", "least_change_taken_as_resolved": "26%"}, "mean bond length": {"bar": "missed, with an error in a change of 2.7% among films, against a bar of 2% and 22% for predicting no change", "least_change_taken_as_resolved": "4%"}, "mean coordination number": {"bar": "missed, with an error in a change of 13% (15% among films), against a bar of 10% and 69% for predicting no change", "least_change_taken_as_resolved": "17%"}}}, "atoms_in_the_cell": {"Al": 29, "Hf": 6, "N": 5, "O": 54, "Si": 3}, "density_g_per_cm3": 4.698, "youngs_modulus_gpa": 176.405, "mean_coordination": 5.053, "mean_bond_length_angstrom": 1.887, "formation_energy_ev_per_atom": -3.091, "bulk_modulus_gpa": 126.747, "shear_modulus_gpa": 69.558, "failures": [], "structure_from_the_learned_potential": {"cubic_cell_side_angstrom": 10.063, "positions_angstrom": {"Al": [[5.119, 7.305, 7.279], [7.244, 9.445, 8.829], [2.225, 8.302, 8.35], [1.616, 9.065, 0.858], [9.241, 2.338, 9.655], [8.18, 4.825, 8.848], [0.914, 4.962, 8.128], [9.482, 7.997, 9.652], [7.631, 9.153, 5.773], [5.12, 4.184, 3.605], [5.216, 0.111, 4.123], [1.152, 5.964, 0.95], [4.853, 0.22, 7.56], [7.409, 1.878, 2.932], [3.266, 5.94, 8.965], [6.029, 6.399, 0.006], [6.087, 2.628, 5.736], [9.906, 10.004, 7.494], [2.17, 2.266, 6.807], [8.847, 4.367, 5.892], [9.978, 1.475, 5.188], [2.409, 1.581, 9.553], [1.577, 6.737, 5.837], [0.115, 1.743, 2.069], [2.904, 9.281, 6.048], [8.825, 6.797, 7.226], [3.543, 4.485, 6.2], [3.389, 4.167, 1.206], [2.812, 1.965, 3.702]], "Hf": [[0.907, 4.596, 3.824], [4.709, 0.998, 0.975], [7.222, 8.724, 2.238], [3.907, 7.128, 1.957], [8.187, 4.501, 2.033], [1.005, 8.881, 3.644]], "N": [[3.848, 8.647, 7.556], [8.409, 1.002, 8.528], [8.647, 2.624, 1.38], [8.803, 5.098, 4.114], [4.782, 5.9, 3.313]], "O": [[4.288, 5.663, 7.5], [5.623, 0.214, 9.383], [6.518, 0.601, 1.954], [0.154, 3.302, 5.252], [0.639, 0.038, 1.979], [7.79, 2.861, 6.342], [8.052, 8.788, 0.331], [5.81, 1.845, 7.295], [0.831, 1.92, 0.131], [0.457, 7.548, 0.949], [4.478, 5.449, 0.296], [2.402, 5.317, 5.114], [4.294, 0.246, 5.642], [0.054, 5.026, 1.908], [5.728, 7.199, 5.665], [2.48, 5.531, 2.059], [6.3, 7.243, 8.595], [1.267, 8.94, 6.853], [8.803, 8.485, 7.972], [9.674, 3.815, 8.672], [3.122, 1.274, 7.945], [8.42, 7.517, 5.622], [7.165, 6.906, 3.403], [1.381, 2.769, 2.881], [4.978, 8.426, 3.374], [9.044, 1.483, 3.601], [0.491, 6.868, 4.304], [7.222, 3.312, 8.977], [3.667, 2.64, 0.266], [0.85, 9.189, 9.243], [9.074, 0.065, 5.856], [2.27, 3.911, 7.436], [6.52, 9.436, 7.124], [2.419, 8.4, 2.344], [2.517, 8.024, 4.921], [1.524, 0.615, 4.536], [3.007, 2.711, 5.325], [5.165, 4.062, 5.4], [0.641, 1.487, 6.963], [7.452, 5.442, 0.377], [2.89, 7.467, 9.954], [3.875, 3.333, 2.734], [6.17, 1.682, 4.321], [3.973, 0.78, 2.939], [2.993, 0.141, 0.394], [7.83, 5.315, 7.159], [6.609, 3.571, 2.859], [5.755, 7.679, 1.163], [9.063, 8.246, 3.144], [6.919, 9.44, 4.225], [1.918, 4.964, 9.735], [0.109, 5.665, 6.544], [1.94, 6.586, 7.743], [9.449, 6.3, 8.935]], "Si": [[5.639, 7.063, 4.106], [8.803, 6.858, 4.131], [7.356, 2.168, 7.859]]}}, "structure_relaxed_by_dft": {"cubic_cell_side_angstrom": 10.05, "positions_angstrom": {"Al": [[5.124, 7.297, 7.266], [7.227, 9.412, 8.815], [2.23, 8.288, 8.346], [1.603, 9.067, 0.863], [9.233, 2.323, 9.65], [8.158, 4.806, 8.835], [0.903, 4.957, 8.126], [9.472, 7.977, 9.637], [7.621, 9.142, 5.756], [5.112, 4.176, 3.603], [5.209, 0.116, 4.112], [1.148, 5.952, 0.956], [4.845, 0.216, 7.551], [7.404, 1.883, 2.92], [3.262, 5.918, 8.951], [6.023, 6.403, 0.003], [6.075, 2.621, 5.729], [9.897, 9.982, 7.488], [2.169, 2.266, 6.798], [8.832, 4.355, 5.882], [9.964, 1.479, 5.189], [2.409, 1.581, 9.537], [1.571, 6.74, 5.841], [0.116, 1.751, 2.073], [2.912, 9.255, 6.039], [8.805, 6.786, 7.212], [3.545, 4.478, 6.193], [3.386, 4.162, 1.206], [2.809, 1.966, 3.699]], "Hf": [[0.912, 4.603, 3.827], [4.701, 1.0, 0.973], [7.203, 8.718, 2.233], [3.887, 7.13, 1.941], [8.17, 4.501, 2.026], [0.996, 8.876, 3.65]], "N": [[3.851, 8.626, 7.55], [8.403, 0.988, 8.521], [8.631, 2.621, 1.379], [8.785, 5.088, 4.114], [4.772, 5.888, 3.293]], "O": [[4.287, 5.658, 7.492], [5.614, 0.205, 9.368], [6.51, 0.608, 1.946], [0.166, 3.302, 5.257], [0.62, 0.043, 1.982], [7.784, 2.845, 6.332], [8.042, 8.763, 0.329], [5.798, 1.832, 7.284], [0.834, 1.91, 0.135], [0.468, 7.542, 0.943], [4.479, 5.443, 0.3], [2.396, 5.317, 5.121], [4.29, 0.24, 5.634], [0.042, 5.034, 1.913], [5.725, 7.186, 5.652], [2.474, 5.523, 2.067], [6.313, 7.248, 8.579], [1.269, 8.905, 6.837], [8.798, 8.464, 7.963], [9.654, 3.799, 8.662], [3.126, 1.271, 7.933], [8.401, 7.506, 5.611], [7.155, 6.897, 3.384], [1.382, 2.78, 2.874], [4.974, 8.419, 3.359], [9.032, 1.508, 3.609], [0.487, 6.861, 4.298], [7.193, 3.306, 8.96], [3.663, 2.641, 0.265], [0.847, 9.182, 9.223], [9.075, 0.049, 5.839], [2.264, 3.911, 7.434], [6.516, 9.418, 7.108], [2.41, 8.406, 2.344], [2.518, 8.012, 4.903], [1.525, 0.632, 4.525], [3.012, 2.718, 5.322], [5.163, 4.064, 5.396], [0.644, 1.477, 6.957], [7.443, 5.441, 0.373], [2.896, 7.449, 9.95], [3.867, 3.325, 2.732], [6.157, 1.684, 4.309], [3.965, 0.781, 2.932], [2.986, 0.135, 0.392], [7.816, 5.3, 7.146], [6.601, 3.572, 2.855], [5.736, 7.689, 1.145], [9.052, 8.228, 3.129], [6.909, 9.429, 4.212], [1.917, 4.949, 9.734], [0.106, 5.663, 6.535], [1.934, 6.572, 7.749], [9.446, 6.276, 8.924]], "Si": [[5.624, 7.048, 4.092], [8.785, 6.847, 4.12], [7.347, 2.15, 7.853]]}}, "run_times": ["melt and quench on the learned potential PET-MAD-S 1.6 (with VASP's single points, to correct its pressure), 6 runs (97 to 105 atoms): 3,101 to 8,051 s each on 4 vCPUs (AMD EPYC, Intel Xeon).", "r²SCAN+rVV10 relaxation in VASP, 6 runs (97 to 105 atoms): 232 to 322 s each on 16 vCPUs (AMD EPYC, Intel Xeon).", "r²SCAN response to a field in VASP, 4 runs (97 to 105 atoms): 592 to 923 s each on 16 vCPUs (AMD EPYC, Intel Xeon).", "r²SCAN+rVV10 force constants in VASP, 4 runs (97 to 105 atoms): 379 to 662 s each on 16 vCPUs (AMD EPYC, Intel Xeon).", "r²SCAN+rVV10 elastic constants in VASP, 6 runs (97 to 105 atoms): 525 to 1,143 s each on 16 vCPUs (AMD EPYC, Intel Xeon).", "HSE06 levels in VASP, 4 runs (97 to 105 atoms): 107 to 154 s each on 16 vCPUs (AMD EPYC, Intel Xeon).", "r²SCAN optical spectrum in VASP, 4 runs (97 to 105 atoms): 232 to 688 s each on 16 vCPUs (AMD EPYC, Intel Xeon)."]}